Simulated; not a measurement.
{"formula": "Al2SnO(BO3)2", "space_group": "R32", "property": "band gap under pressure", "method": {"name": "r²SCAN, from cells of slightly less and more volume with the shape and atoms relaxed, at 0 K", "program": "dft", "known_error": "In our tests of r²SCAN on nine mostly stiff crystals without moments, the gap's dE/d ln V was on average 1.0 eV from the measured one and its dE/dP 7 meV per GPa, though a soft crystal's error per GPa can be many times that."}, "notes": ["The slopes leave out spin–orbit coupling, which can change them.", "The remaining notes are on the crystal's structure and ground state.", "The gap in r²SCAN is typically 20 to 30% too narrow, by our tests."], "caution": "Some of these results are doubtful; see the notes after them.", "structure": {"cell": {"a": 4.888, "c": 24.153}, "sites": [["Al", "6c", 0, 0, 0.4305], ["Sn", "3a", 0, 0, 0], ["B", "6c", 0, 0, 0.2648], ["O", "3b", 0, 0, 0.5], ["O", "18f", 0.0306, 0.6147, 0.9335]], "relaxed_in": "r²SCAN", "starting_structure": "a calculated one from the Open Quantum Materials Database"}, "values": {"gap_slope_with_pressure_meV_per_GPa": null, "gap_slope_with_log_volume_eV": null, "least_direct_gap_slope_with_log_volume_eV": null, "hydrostatic_bulk_modulus_GPa": 103}, "ground_state": {"method": "r²SCAN", "program": "dft", "energy_above_hull_meV_per_atom": 118, "band_gap_eV": 4.26, "band_gap_with_spin_orbit_eV": 4.2, "magnetic_order": "none"}, "notes_on_the_results": {"notes": ["With 2% less and more volume (steps of 0.02 in ln V), and the shape and atoms relaxed, the pressure changes by +2.14 and −1.97 GPa, which is a bulk modulus of 103 GPa. Each 1% of volume changes a by 0.31% and c by 0.37%.", "The r²SCAN gap changes by −38 meV when squeezed and by +15 meV when stretched. Those make no single slope. The squeezed side alone gives a dE/d ln V of 1.88 eV and the stretched side 0.73, and neither counts as a result.", "The least direct gap changes by −61 meV when squeezed and by +37 meV when stretched. Those make no single slope. The squeezed side alone gives a dE/d ln V of 3.03 eV and the stretched side 1.85, and neither counts as a result.", "Its elastic constants didn't settle whether the structure is mechanically stable, and these results are for it with its symmetry kept."]}, "run_times": {"this_property": ["r²SCAN relaxation in a fixed cell, 7 runs (12 atoms, 256 k-points): from 7 s (1 step) to 15 s (6 steps) on 16 vCPUs (AMD EPYC), summing to 72 s.", "r²SCAN single point with band energies, 3 runs (12 atoms, 64 k-points, bands at 28 k-points): 9 to 11 s each on 4 vCPUs (AMD EPYC), summing to 31 s.", "Together these used 21 vCPU-minutes."]}}